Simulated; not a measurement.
{"formula": "Zr3Mn2Pt", "space_group": "P4/mmm", "property": "electric field gradients and quadrupole couplings", "method": {"name": "r²SCAN", "program": "dft", "known_error": "These runs use the DFT code's usual PAW data, as the ground state did."}, "notes": ["The gradients are for atoms at rest. Vzz is the tensor's principal value of largest size. A coupling is the size of eQVzz/h, for the isotope's tabulated quadrupole moment Q (Stone, IAEA, INDC(NDS)-0833, 2021). A site's number counts its element's sites in the structure's order.", "Spin–orbit coupling is left out, which can move the gradients at and beside Pt. In our tests it moved some heavy elements' by next to nothing, and Bi's in Bi₂Se₃ by over half.", "We haven't compared a gradient at Pt with measurement, so the known error doesn't cover it.", "The gradients are those of the magnetic state, whose order, uneven filling of the orbitals or slight distortion can give a site a gradient or an asymmetry that the structure's symmetry forbids. Where it makes a site's atoms differ, the largest is given. An NQR line leaves out the hyperfine field of that order, which would split it.", "The remaining notes are on the crystal's structure and ground state.", "r²SCAN can give a metal moments that are too large, or that the real one lacks, and can choose the wrong order.", "r²SCAN's large moments on Mn made several metals' volumes over 5% too large in our tests."], "caution": "Some of these results are doubtful; see the notes after them.", "structure": {"cell": {"a": 3.304, "c": 10.248}, "sites": [["Zr", "1a", 0, 0, 0], ["Zr", "2g", 0, 0, 0.3352], ["Mn", "2h", 0.5, 0.5, 0.1722], ["Pt", "1d", 0.5, 0.5, 0.5]], "relaxed_in": "r²SCAN", "starting_structure": "a guess, made by putting other elements into a known structure and scaling its cell"}, "values": {"sites": {"Zr1": {"Vzz_1e21_V_per_m2": -3.75, "asymmetry": 0.0, "isotope": "91Zr", "quadrupole_coupling_size_MHz": 15.9, "highest_NQR_line_MHz": 4.78}, "Zr2": {"Vzz_1e21_V_per_m2": 0.86, "asymmetry": 0.0, "isotope": "91Zr", "quadrupole_coupling_size_MHz": 3.67, "highest_NQR_line_MHz": 1.1}, "Mn": {"Vzz_1e21_V_per_m2": 1.42, "asymmetry": 0.0, "isotope": "55Mn", "quadrupole_coupling_size_MHz": 11.3, "highest_NQR_line_MHz": 3.39}, "Pt": {"Vzz_1e21_V_per_m2": -19.5, "asymmetry": 0.0, "Vzz_axis": "along c"}}}, "ground_state": {"method": "r²SCAN", "program": "dft", "energy_above_hull_meV_per_atom": 133, "magnetic_order": "antiferromagnetic"}, "notes_on_the_results": {"notes": ["By Löwdin's projections in the DFT code, Pt's d orbitals hold 8.95 electrons, and dxy + dx²−y² − (dxz + dyz)/2 − dz² is +0.04, with z along the axis of Vzz. These counts move charge from anions to cations, so they compare only between sites with like neighbours, and to about 0.03 electron. A positive imbalance makes Vzz more positive, but uneven p orbitals, which aren't counted, often outweigh it.", "The gradient at Pt is what is left of large parts that cancel.", "At Zr1, Zr2 and Mn, a coarser mesh of k-points may change the gradient by up to a quarter, or by 0.04 × 10²¹ V/m² where it is small."]}, "run_times": {"this_property": ["r²SCAN single point with electric field gradients (12 atoms, 800 k-points, spin-polarised): 7.4 min on 4 vCPUs (Intel Xeon).", "r²SCAN single point with electric field gradients on a coarser k-mesh as a check (12 atoms, 484 k-points, spin-polarised): 82 s on 4 vCPUs (Intel Xeon).", "r²SCAN single point (12 atoms, 484 k-points, spin-polarised): 42 s on 16 vCPUs (AMD EPYC).", "Together these used 46 vCPU-minutes."]}}